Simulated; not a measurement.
{"formula": "Sr3Ca5Mn4Fe4O24", "space_group": "Cm", "property": "band gap", "method": {"name": "HSE06, without phonons or spin–orbit coupling", "program": "dft", "known_error": "In our tests HSE06 and r²SCAN disagreed on which magnets are half-metals, as on Co₂MnSi and Co₂FeSi, and we have no test of one spin's gap against measurement."}, "notes": ["HSE06 exaggerates a metal's splitting of the spins, and can make a half-metal of one that really has no such gap, or no moments.", "The calculation keeps the crystal's symmetry, so it could miss a gap that needs orbitals or charges to order, or atoms to pair.", "The remaining notes are on the crystal's structure and ground state.", "r²SCAN+U can choose the wrong magnetic order, or give one to a crystal that really has none."], "caution": "The crystal's structure or ground state is in some doubt; see the notes after the results.", "structure": {"cell": {"a": 10.78, "b": 10.68, "c": 7.532, "beta": 89.98}, "sites": [["Sr", "2a", 0, 0, 0], ["Sr", "4b", 0.2477, 0.2497, 0.0001], ["Ca", "2a", -0.0022, 0, 0.4985], ["Ca", "2a", 0.5039, 0, 0.002], ["Ca", "2a", 0.4967, 0, 0.4981], ["Ca", "4b", 0.2507, 0.2473, 0.4981], ["Mn", "2a", 0.2497, 0, 0.253], ["Mn", "2a", 0.2499, 0, 0.7464], ["Mn", "4b", 0.4992, 0.2492, 0.253], ["Fe", "2a", 0.7475, 0, 0.2531], ["Fe", "2a", 0.7469, 0, 0.7465], ["Fe", "4b", 0.4991, 0.2491, 0.7464], ["O", "2a", 0.2164, 0, 0.4986], ["O", "2a", 0.2817, 0, -0.0001], ["O", "2a", 0.7713, 0, 0.9959], ["O", "2a", 0.7163, 0, 0.5029], ["O", "4b", 0.1196, 0.3774, 0.2234], ["O", "4b", 0.1248, 0.125, 0.226], ["O", "4b", 0.1212, 0.3792, 0.7767], ["O", "4b", 0.1246, 0.1245, 0.7718], ["O", "4b", 0.3713, 0.3755, 0.7144], ["O", "4b", 0.3728, 0.1248, 0.7102], ["O", "4b", 0.3732, 0.1249, 0.2879], ["O", "4b", 0.3737, 0.3738, 0.2841], ["O", "4b", 0.5317, 0.2497, 0.4982], ["O", "4b", 0.4765, 0.2467, 0.0004]], "relaxed_in": "r²SCAN+U (U = 1.7 eV on Mn and 2.5 eV on Fe)", "starting_structure": "a calculated one from the Materials Project"}, "values": {"band_gap_eV": 0.0, "gap_of_one_spin_eV": 2.25, "sizes_of_the_largest_moments_within_atomic_spheres_μB": {"Fe": 3.59, "Mn": 2.77}}, "ground_state": {"method": "r²SCAN+U", "program": "dft", "energy_above_hull_meV_per_atom": 33, "band_gap_eV": 0.0, "magnetic_order": "ferrimagnetic"}, "notes_on_the_results": {"notes": ["It is a half-metal in HSE06: the minority spin has a gap of 2.25 eV, with the Fermi level about 0.6 eV above the gap's lower edge.", "In r²SCAN+U it is a half-metal too.", "The remaining notes are on the crystal's structure and ground state.", "The crystal comes out as a metal with its U, which suits insulators: a U favours moments, and an order of charges or orbitals that would open a gap can be missed."]}, "run_times": {"this_property": ["HSE06 single point with band energies, 2 runs (40 atoms, 32 k-points, bands at 5 k-points, spin-polarised): 3.7 to 4.8 min each on 32 vCPUs (Intel Xeon).", "PBEsol+U single point, 6 runs (40 atoms, 8 k-points, spin-polarised): 36 to 70 s each on 4 vCPUs (Intel Xeon), summing to 5.0 min.", "PBEsol+U search for the lowest filling of the orbitals (40 atoms, 8 k-points, spin-polarised, light settings): 53 s on 4 vCPUs (Intel Xeon).", "Together these used 4.9 vCPU-hours."]}}